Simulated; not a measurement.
{"material": "Two layers of HfS₂, antiparallel, under a vertical pressure of 1 GPa", "series": ["Two layers of HfS₂, antiparallel: the vertical pressure changes"], "method": "Plane-wave PAW DFT in VASP, with static nuclei and a dipole correction, for a free-standing stack. It's relaxed in r²SCAN+rVV10 at 380 eV and 12×12 k-points, and again in each of rev-vdW-DF2, optB86b-vdW and LDA, on that method's own lattice. The lattice is the lone layer's. HSE06-D3(BJ) gives single points on the r²SCAN+rVV10 structures, at 350 eV and 9×9 k-points. Levels are generalised Kohn–Sham ones, on the mesh and the lines of symmetry, or for HSE06 on its mesh and at the main method's edges and valleys. Spin–orbit coupling is left out unless it's named, and starts with spin were tried in r²SCAN+rVV10. Each layer's type of structure is assumed, and it may never have been made in that form. The whole upper layer is shifted along the cell's long diagonal, and at each shift only its mean place in the plane is held. Each stacking keeps its symmetry, which in the hollows is threefold. Barriers and stresses are read from a Fourier series through those energies and slopes. The pressure is a constant force on the outermost atoms, whose work the energies include. Real bilayers switch by moving their walls, so the barrier gives no coercive field. The FFT grids are set by hand, so that compared runs share them, and VASP warns wherever one is under its accurate size.", "definitions": "In the eclipsed stacking the facing anions lie over each other, and the hollow ones are a third and two thirds of the cell's long diagonal from it. A stacking's letters are its planes' sites from the bottom, with capitals for the anions and a space between layers. Two layers are parallel if the sites run the same way from the first plane of each to its second. The binding energy is against the layers alone on the same lattice, per area of one interface, and a spacing is between the facing planes of atoms. The potential's step is the electrostatic potential in the vacuum above less that below, and so is positive where the dipole points up. An electron's vacuum level is that much higher below than above. The polarisation is the dipole per area, which is ε₀ times the step. The moved electrons are those that cross the middle of a gap as the layers are put together.", "known_errors": ["Against measurements, r²SCAN+rVV10's mean absolute error, as a share of their mean, is 16% for the steps of BN's and four dichalcogenides' parallel stacks of 2 to 6 layers (chiefly Wang et al., arXiv:2108.07659, and Cao et al., arXiv:2407.20303; 14 values, mostly too low; 18% in changes between like cases, with 13 of 16 the right way; mark met); 2.8% for a BN bilayer's steps up to 1.7 GPa (arXiv:2609.30491; 5 values, mostly too high; 13% in changes between like cases, with 10 of 10 the right way; mark met); 6% for the splittings at K between the layers of WSe₂ (2 values; 36% in changes between like cases, with 1 of 1 the right way; mark met); 7% for bilayers' shear modes (10 values, mostly too low; 29% in changes between like cases, with 4 of 4 the right way; mark met); 6% for their breathing modes (7 values, mostly too low; 48% in changes between like cases, with 5 of 5 the right way; mark met); 51% for a shear wall's width in WS₂ (Weston et al., arXiv:1911.12664, who don't define it; 1 value, too high; mark missed); 0.3% for hexagonal layers' lattice constants, against their bulk crystals' (11 values, mostly too high; 2.2% in changes between like cases, with 53 of 53 the right way; mark met); 1.6% for the distances between layers' middles, against their bulk crystals' (13 values, mostly too high; 3.4% in changes between like cases, with 67 of 67 the right way; mark met). The marks are our own, and were set beforehand.", "Barriers and binding energies weren't checked against measurements. In an early sample of these bilayers, the bridge's energy differs from the RPA's by 6% (40 cases, and 30% at worst) in r²SCAN+rVV10, and by 77% (40 cases, mostly above, and 124% at worst) in HSE06-D3(BJ). Neither the RPA nor HSE06-D3(BJ) has its own spacings, on which that energy depends steeply.", "The LDA has no long-range dispersion. Its binding energies in an early sample of bilayers differ from r²SCAN+rVV10's by 34% (144 cases, mostly below, and 50% at worst).", "In an early sample, Quantum ESPRESSO differs from VASP by 7% (47 cases, mostly below, and at worst −9.9 against +1.9 mV) in the step, and 11% (56 cases, mostly below, and 18% at worst) in the bridge's energy. Each such percentage is the sum of the differences' sizes over the sum of the values'. A later case can differ by more than the sample's worst.", "A Janus layer's own step differs between the codes through Quantum ESPRESSO's potentials, which were made for PBE. In one MoSSe layer its step is 11% under VASP's with PseudoDojo's and 5% over with SG15's, while harder potentials move VASP's by under 2%.", "Band edges and gaps weren't checked against measurements. These methods' gaps, HSE06's included, are usually under a free layer's quasiparticle gap."], "layers_from_the_bottom": [{"layer": "HfS₂", "structure": "octahedral (T)", "r²SCAN+rVV10": {"own_lattice_constant_A": 3.627, "strain_percent": 0.0, "size_of_its_own_step_V": 0.0}}], "symmetry": "The two hollow stackings are each other's mirror images, with the same energy and opposite dipoles. So only the first is listed, and the bridge and the eclipsed stacking have no vertical dipole.", "lattice_constant_A": {"r²SCAN+rVV10": 3.627, "rev-vdW-DF2": 3.617, "optB86b-vdW": 3.612, "LDA": 3.564}, "stackings": {"first hollow": {"sites": "AbC AcB", "spacing_A": {"r²SCAN+rVV10": 2.957, "rev-vdW-DF2": 2.89, "optB86b-vdW": 2.894, "LDA": 2.775}, "potential's_step_mV": {"r²SCAN+rVV10": 35.9, "rev-vdW-DF2": 50.1, "optB86b-vdW": 49.9, "LDA": 73.0, "HSE06-D3(BJ)": 26.3}, "upward_force_left_on_the_upper_layer_eV_per_A_per_cell": {"HSE06-D3(BJ)": -0.115}, "electrons_moved_up_1e12_per_cm2": {"r²SCAN+rVV10": [-0.85]}, "rise_of_the_mean_potential_at_the_atoms_between_the_layers_mV": {"r²SCAN+rVV10": 26.7, "rev-vdW-DF2": 39.4, "rev-vdW-DF2 with spin–orbit coupling": 39.5, "optB86b-vdW": 39.3, "LDA": 56.6, "HSE06": 18.4}, "shear_mode_of_rigid_layers_per_cm": {"r²SCAN+rVV10": 16.2, "rev-vdW-DF2": 16.2, "optB86b-vdW": 16.2, "LDA": 16.0}, "breathing_mode_of_rigid_layers_per_cm": {"r²SCAN+rVV10": 37.8, "rev-vdW-DF2": 38.5, "optB86b-vdW": 38.3, "LDA": 40.1}, "gap_eV": {"r²SCAN+rVV10": 1.561, "rev-vdW-DF2": 1.115, "rev-vdW-DF2 with spin–orbit coupling": 1.036, "optB86b-vdW": 1.115, "LDA": 0.872, "HSE06": 2.033}, "valence_and_conduction_edges_against_the_vacuum_above_eV": {"r²SCAN+rVV10": [-6.676, -5.115], "rev-vdW-DF2": [-6.458, -5.343], "rev-vdW-DF2 with spin–orbit coupling": [-6.384, -5.348], "optB86b-vdW": [-6.42, -5.305], "LDA": [-6.318, -5.446], "HSE06": [-6.974, -4.941]}, "their_places": {"r²SCAN+rVV10": ["Γ, with 65% and 35% on the layers from the bottom", "M, with 24% and 76% on the layers from the bottom"], "rev-vdW-DF2 with spin–orbit coupling": ["Γ, with 68% and 32% on the layers from the bottom", "M, with 21% and 79% on the layers from the bottom"], "HSE06": ["Γ, with 60% and 40% on the layers from the bottom", "M, with 36% and 64% on the layers from the bottom"]}}, "bridge": {"sites": "midway between the hollows", "energy_over_the_first_hollow_meV_per_cell": {"r²SCAN+rVV10": 17.42, "LDA": 15.88, "HSE06-D3(BJ)": 23.87}, "spacing_A": {"r²SCAN+rVV10": 3.035, "LDA": 2.853}, "upward_force_left_on_the_upper_layer_eV_per_A_per_cell": {"HSE06-D3(BJ)": -0.111}}, "eclipsed": {"sites": "AbC CbA", "energy_over_the_first_hollow_meV_per_cell": {"r²SCAN+rVV10": 95.36, "optB86b-vdW": 91.8, "LDA": 78.52, "HSE06-D3(BJ)": 127.51}, "spacing_A": {"r²SCAN+rVV10": 3.419, "rev-vdW-DF2": 3.341, "optB86b-vdW": 3.344, "LDA": 3.219}, "upward_force_left_on_the_upper_layer_eV_per_A_per_cell": {"HSE06-D3(BJ)": -0.104}}}, "sliding_between_the_hollows": {"change_in_the_step_from_the_first_to_the_second_mV": {"r²SCAN+rVV10": -71.8, "rev-vdW-DF2": -100.2, "optB86b-vdW": -99.7, "LDA": -146.1, "HSE06-D3(BJ)": -52.6}, "half_the_change_in_polarisation_pC_per_m": {"r²SCAN+rVV10": 0.318, "rev-vdW-DF2": 0.443, "optB86b-vdW": 0.441, "LDA": 0.647, "HSE06-D3(BJ)": 0.233}, "methods_agree_on_that_change's_sign": "yes", "barrier_from_the_lower_hollow_meV_per_cell": {"r²SCAN+rVV10": 17.42, "LDA": 15.88}, "barrier_from_the_lower_hollow_meV_per_A2": {"r²SCAN+rVV10": 1.529, "LDA": 1.443}, "largest_shear_stress_out_of_the_lower_hollow_MPa": {"r²SCAN+rVV10": 366.0, "optB86b-vdW": 365.0, "LDA": 354.0}}, "lone_wall_between_opposite_domains": {"model": "These are worked out from each method's sliding curve and the layer's stiffness, by the continuum Frenkel–Kontorova model of two flat sheets that share the strain, and not from a cell with a wall in it. A shear wall runs along the slip, and a tensile one across it. The width is the slip over its steepest gradient.", "layer's_C11_and_C12_N_per_m": {"r²SCAN+rVV10": [90.8, 16.0], "rev-vdW-DF2": [83.9, 14.4], "optB86b-vdW": [84.6, 14.8], "LDA": [86.6, 15.0]}, "shear_wall's_energy_eV_per_nm": {"r²SCAN+rVV10": 0.83, "rev-vdW-DF2": 0.798, "optB86b-vdW": 0.797, "LDA": 0.78}, "shear_wall's_width_nm": {"r²SCAN+rVV10": 4.09, "rev-vdW-DF2": 3.94, "optB86b-vdW": 3.95, "LDA": 4.05}, "tensile_wall's_energy_eV_per_nm": {"r²SCAN+rVV10": 1.294, "rev-vdW-DF2": 1.24, "optB86b-vdW": 1.241, "LDA": 1.213}, "tensile_wall's_width_nm": {"r²SCAN+rVV10": 6.37, "rev-vdW-DF2": 6.12, "optB86b-vdW": 6.15, "LDA": 6.3}}, "r²SCAN+rVV10_along_the_long_diagonal": {"shift_from_the_eclipsed_stacking_A": [0.0, 1.047, 2.094, 2.618, 3.141], "energy_meV_per_cell": [95.36, 55.73, 0.0, 9.75, 17.42], "spacing_A": [3.419, 3.214, 2.957, 3.0, 3.035], "potential's_step_mV": [0.0, 10.4, 35.9, 25.8, 0.0]}, "r²SCAN+rVV10_structure_in_the_first_hollow": {"cell_A": [[3.1411, -1.8135, 0.0], [3.1411, 1.8135, 0.0], [0.0, 0.0, 23.0]], "fractional_positions": {"S": "0.0000 0.0000 0.3111; 0.6667 0.6667 0.4357; 0.0000 0.0000 0.5643; 0.3333 0.3333 0.6889", "Hf": "0.3333 0.3333 0.3734; 0.6667 0.6667 0.6266"}}, "run_times": ["r²SCAN+rVV10 relaxation in VASP, 5 runs (3 to 6 atoms): 53 to 284 s each on 8 vCPUs (AMD EPYC, Intel Xeon).", "r²SCAN+rVV10 relaxation in VASP, 6 runs (3 to 6 atoms): 103 to 723 s each on 16 vCPUs (AMD EPYC, Intel Xeon).", "r²SCAN+rVV10 single point and bands in VASP (6 atoms): 111 s on 16 vCPUs (AMD EPYC).", "r²SCAN+rVV10 single points in VASP (6 atoms): 379 s on 8 vCPUs (AMD EPYC).", "rev-vdW-DF2 relaxation in VASP, 9 runs (3 to 6 atoms): 33 to 545 s each on 8 vCPUs (AMD EPYC, Intel Xeon).", "rev-vdW-DF2 single point and bands in VASP (6 atoms): 88 s on 8 vCPUs (AMD EPYC).", "rev-vdW-DF2 single point and bands with spin–orbit coupling in VASP (6 atoms): 393 s on 16 vCPUs (AMD EPYC).", "rev-vdW-DF2 single points in VASP (6 atoms): 446 s on 8 vCPUs (Intel Xeon).", "optB86b-vdW relaxation in VASP, 9 runs (3 to 6 atoms): 38 to 496 s each on 8 vCPUs (AMD EPYC, Intel Xeon).", "optB86b-vdW single point and bands in VASP (6 atoms): 151 s on 8 vCPUs (AMD EPYC).", "optB86b-vdW single points in VASP (6 atoms): 346 s on 8 vCPUs (Intel Xeon).", "LDA relaxation in VASP, 9 runs (3 to 6 atoms): 21 to 603 s each on 8 vCPUs (AMD EPYC).", "LDA single point and bands in VASP (6 atoms): 60 s on 8 vCPUs (Intel Xeon).", "LDA single points in VASP (6 atoms): 483 s on 8 vCPUs (AMD EPYC).", "HSE06-D3(BJ) single point in VASP, 3 runs (6 atoms): 650 to 940 s each on 32 vCPUs (AMD EPYC).", "r²SCAN+rVV10 single points with spin in VASP (6 atoms): 562 s on 8 vCPUs (AMD EPYC).", "r²SCAN+rVV10 single points of the layers, together and alone, in VASP (6 atoms): 148 s on 8 vCPUs (AMD EPYC)."]}